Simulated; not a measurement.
{"formula": "Sc2HfRu3Si3", "space_group": "Amm2", "property": "orbital make-up of the electronic states", "method": {"name": "r²SCAN, with Löwdin's projections of the states", "program": "our DFT code", "known_error": "In our tests on 61 crystals, our DFT code and VASP agreed within 0.05 eV on a centre and 1 point on a share nine times in ten, but another choice of orbitals often changes a share by 10 to 60% of itself, and typically moves a centre by 0.1 eV, or by 0.3 for an early metal's d and 0.7 for a metal's p."}, "notes": ["Our DFT code projects the states on free atoms' orbitals, made orthogonal by Löwdin's method, and our own script averages over energy, so counts and shares are approximate.", "A shell's centre is the mean energy of the middle 80% of its filled states, over all its element's atoms, and its marks are the means around their 10% and 90% points. Its count includes its share of the bonds, so a formally empty shell has one too.", "Energies are from the Fermi level, and states are counted down to −12 eV, or −17 for Sc 3d, Hf 5d and Si 3p. A shell may have gaps between its marks, so its centre is a mean and needn't be a level. Weight in a distant band can pull a mark far out, and the centre too.", "Densities of states are of both spins, and are converged to about 5%, except beside narrow peaks and in dips. Those at the Fermi level are averaged over about 0.1 eV, so beside a steep edge they take in its tail.", "The rest of the states lies in shells that aren't named, such as most elements' outer s, or in no orbital, as between the atoms. Most metals' empty p shells aren't projected on, so their neighbours' counts and shares take in part of that weight.", "The d shell of Sc is wide enough to take in part of the neighbours' states, so its weight in the filled states and at the Fermi level can be too high.", "These states are calculated without spin–orbit coupling, which would split Hf 5d."], "caution": "The crystal's structure or ground state is in some doubt; see the notes after the results.", "values": {"filled_shells": {"Sc 3d": {"electrons_per_atom": 1.9, "centre_eV": -2.4, "lower_mark_eV": -6.2, "upper_mark_eV": -0.7}, "Hf 5d": {"electrons_per_atom": 3.1, "centre_eV": -2.95, "lower_mark_eV": -7.0, "upper_mark_eV": -0.8}, "Ru 4d": {"electrons_per_atom": 7.4, "centre_eV": -2.76, "lower_mark_eV": -5.0, "upper_mark_eV": -1.2}, "Si 3p": {"electrons_per_atom": 2.9, "centre_eV": -3.52, "lower_mark_eV": -5.6, "upper_mark_eV": -1.2}}, "states_at_the_fermi_level_per_eV_per_atom": 0.26, "mean_states_per_eV_per_atom_in_ranges_from_the_fermi_level": {"−1.5 to 0 eV": 0.53, "−0.3 to 0 eV": 0.31, "0 to 0.3 eV": 0.3, "0 to 1.5 eV": 0.57}, "shares_at_the_fermi_level_percent": {"Ru 4d": 46, "Sc 3d": 20, "Si 3p": 14, "Hf 5d": 12, "the rest": 9}, "states_at_the_fermi_level_per_eV_per_atom_of_its_element": {"Sc 3d": 0.23, "Hf 5d": 0.3, "Ru 4d": 0.36, "Si 3p": 0.11}}, "structure": {"cell": {"a": 3.446, "b": 11.783, "c": 6.831}, "sites": [["Sc", "4d", 0, 0.2025, 0], ["Hf", "2a", 0, 0, 0.3895], ["Ru", "2b", 0.5, 0, 0.0462], ["Ru", "4e", 0.5, 0.1234, 0.6695], ["Si", "2a", 0, 0, 0.7966], ["Si", "4e", 0.5, 0.168, 0.296]], "relaxed_in": "r²SCAN", "starting_structure": "a calculated one from the Open Quantum Materials Database"}, "ground_state": {"method": "r²SCAN", "program": "our DFT code", "energy_above_hull_meV_per_atom": 3, "magnetic_order": "ferrimagnetic", "kind_of_order_is_decided_in_this_method": false}, "notes_on_the_results": {"notes": ["Within 1.5 eV of the Fermi level the density of states, per eV and atom and averaged over about 0.1 eV, is highest (1.05) at −1.20 eV. Within 1.5 eV of the Fermi level it is lowest (0.24) at −0.50 eV.", "The remaining notes are on the crystal's structure and ground state.", "DFT often gives a metal weak moments that the real one lacks, so this one's may not be real."]}, "run_times": {"this_property": ["Our DFT code, r²SCAN single point with density of states (9 atoms, 360 k-points, 2,299-point k-mesh for the density of states, spin-polarised): 1.9 min on 16 vCPUs (AMD EPYC)."]}}